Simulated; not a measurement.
{"material": "amorphous Sb₅₃Te₂₈S₁₉", "nominal_atomic_percent": {"S": 19.0, "Sb": 53.0, "Te": 28.0}, "how_its_cells_were_made": "A learned potential (a NEP) cooled 6 melts of about 100 atoms (starting temperature 1200 K) at 0.7 to 2.1 K/ps, under 0.3 GPa, and another, PET-MAD, annealed them. VASP, in r²SCAN+rVV10 without spin, then relaxed each glass's atoms and volume at 0 K. The melts were cooled under a load, which was chosen to bring six trial glasses near their measured densities. So fast a quench leaves more disorder than a real glass has, and the composition may really crystallise or unmix.", "cell": "Number 2 of 6. One cell's values scatter about the glass's.", "atoms_in_the_cell": {"S": 19, "Sb": 54, "Te": 28}, "structure": {"method": "A learned potential's quench, last relaxed in r²SCAN+rVV10 by our DFT code.", "cubic_cell_side_angstrom": 14.841, "positions_angstrom": {"S": [[5.45, 13.06, 9.12], [5.66, 10.38, 11.76], [9.32, 4.2, 0.59], [0.39, 2.97, 11.06], [10.51, 11.64, 6.95], [6.58, 12.65, 2.22], [5.26, 7.96, 4.88], [6.12, 4.64, 5.45], [12.71, 4.76, 9.01], [9.05, 11.7, 12.27], [2.64, 0.5, 13.79], [1.51, 13.46, 5.05], [9.18, 0.59, 7.42], [2.43, 1.43, 2.56], [4.93, 4.37, 11.65], [12.45, 5.51, 2.4], [2.55, 8.77, 7.12], [1.76, 5.53, 8.8], [1.81, 8.77, 10.63]], "Sb": [[14.44, 1.2, 4.59], [12.35, 9.21, 4.05], [5.35, 8.21, 12.87], [11.33, 10.56, 9.0], [2.61, 2.55, 0.36], [8.3, 2.72, 12.71], [4.57, 0.7, 12.27], [12.29, 5.42, 13.11], [11.85, 6.4, 4.69], [14.36, 12.16, 5.66], [1.17, 7.73, 1.5], [14.81, 13.26, 10.37], [3.74, 5.01, 7.29], [7.81, 12.69, 8.18], [8.88, 9.94, 10.53], [2.93, 7.08, 5.33], [6.69, 8.44, 1.99], [7.47, 6.48, 6.38], [3.35, 6.83, 11.16], [3.44, 11.28, 3.06], [9.68, 7.02, 10.32], [11.3, 8.43, 1.49], [4.32, 9.62, 0.88], [10.55, 14.08, 3.21], [6.07, 11.76, 14.82], [8.06, 9.66, 14.54], [10.27, 1.15, 9.48], [4.54, 10.79, 9.58], [12.44, 3.24, 5.27], [14.52, 1.27, 12.71], [3.12, 13.16, 6.98], [7.12, 4.32, 10.45], [4.2, 2.71, 3.67], [9.91, 9.45, 5.61], [7.42, 11.03, 3.92], [13.92, 11.01, 11.99], [7.75, 4.28, 2.46], [14.12, 11.3, 1.51], [14.69, 5.37, 11.47], [1.75, 10.69, 13.09], [0.91, 2.67, 6.86], [13.84, 8.82, 0.02], [10.43, 13.74, 12.78], [11.0, 4.33, 10.76], [5.03, 10.36, 5.38], [7.56, 13.51, 5.41], [5.66, 3.0, 13.78], [3.59, 2.55, 10.13], [13.09, 2.47, 8.01], [7.49, 2.55, 6.42], [10.94, 2.31, 1.12], [0.81, 7.81, 8.54], [5.91, 5.86, 0.81], [0.04, 5.25, 2.67]], "Te": [[11.35, 7.92, 7.61], [12.67, 14.4, 6.09], [12.95, 14.71, 2.01], [9.28, 4.42, 7.44], [6.08, 1.87, 8.94], [2.75, 12.66, 11.29], [8.18, 0.25, 11.3], [7.73, 6.5, 12.5], [10.06, 2.02, 4.02], [10.16, 11.0, 1.06], [0.18, 11.34, 8.29], [6.29, 1.76, 1.99], [9.11, 0.13, 0.8], [7.16, 9.9, 8.16], [13.14, 12.85, 13.97], [1.63, 12.46, 0.47], [2.0, 0.47, 8.48], [3.64, 5.25, 2.43], [1.85, 5.85, 13.46], [11.64, 13.49, 10.05], [11.69, 8.02, 12.03], [0.06, 5.51, 5.48], [11.74, 1.8, 12.72], [9.16, 6.9, 3.77], [14.63, 2.78, 0.23], [1.13, 9.68, 3.65], [5.51, 6.69, 8.7], [4.96, 14.57, 5.34]]}}, "density": {"method": "The volume that VASP's r²SCAN+rVV10 gave after the learned potential's quench.", "known_error": "It was about 4% under the measured density in 32 chalcogenide glasses and films.", "g_per_cm3": 5.46}, "thermal_conductivity": {"method": "Calculated by the harmonic theory of Allen and Feldman, in r²SCAN+rVV10 without spin, by our plane-wave PAW DFT code. That relaxed the cell's atoms again at its volume, to 0.003 eV/Å, and found its force constants by perturbation theory, at 300 eV and Γ. They were interpolated to 4×4×4 wavevectors. The long-ranged forces of the Born charges are left out in this cell, and the levels there are smeared by 0.05 eV. A mode's diffusivity sums its couplings to the others by the heat flux, and we gave that sum's delta function a Gaussian's standard deviation of 0.33 meV, which is four spacings of the lower half of the modes. The modes have Bose–Einstein statistics, and the structure is frozen at every temperature. Anharmonicity, the long free paths of sound waves, any electrons' heat and a film's interfaces are left out.", "known_error": "It usually reads low, and it failed its check on changes. For about 35 chalcogenide glasses and films at room temperature, it gave a median of about 0.75 of the measured value, and 0.6 to 1.15 for eight in ten. Most bulk selenides read about 0.7, as did Ge₂Sb₂Te₅, the best-measured film, while one laboratory's films and two Te-rich glasses mostly read high. It followed the changes among bulk Ge–Ga–Se glasses, but among like tellurides it did worse than assuming none. Other temperatures are unchecked, and many such glasses soften or crystallise below 600 K.", "at_300_k_w_per_m_k": 0.158, "along_x_y_and_z_at_300_k_w_per_m_k": [0.155, 0.157, 0.161], "by_temperature_w_per_m_k": {"100 K": 0.146, "150 K": 0.153, "200 K": 0.156, "250 K": 0.157, "300 K": 0.158, "400 K": 0.158, "500 K": 0.159, "600 K": 0.159}, "notes_on_the_results": {"cautions": ["It had an imaginary mode of 5.6 cm⁻¹ at Γ, and was pushed along that and relaxed again.", "Its response to a field was very uneven, or off by over 10% by the program's estimate, so it was run again without the field."]}}, "notes_on_the_results": {"remarks": ["2 of the 6 melts showed Bragg peaks at first, and ended amorphous only when cooled again, faster."]}, "run_times": ["r²SCAN+rVV10 relaxation, perturbation theory with a field and Allen–Feldman sums in our DFT code (101 atoms): 2,402 s on 16 vCPUs (AMD EPYC).", "r²SCAN+rVV10 relaxation, perturbation theory and Allen–Feldman sums in our DFT code (101 atoms): 925 s on 16 vCPUs (AMD EPYC)."]}